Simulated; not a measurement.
{"formula": "KPaPd2Sb2", "space_group": "P-3m1", "property": "orbital make-up of the electronic states", "method": {"name": "r²SCAN+rVV10, with Löwdin's projections of the states", "program": "our DFT code", "known_error": "In our tests on 61 crystals, our DFT code and VASP agreed within 0.05 eV on a centre and 1 point on a share nine times in ten, but another choice of orbitals often changes a share by 10 to 60% of itself, and typically moves a centre by 0.1 eV, or by 0.3 for an early metal's d and 0.7 for a metal's p."}, "notes": ["Our DFT code projects the states on free atoms' orbitals, made orthogonal by Löwdin's method, and our own script averages over energy, so counts and shares are approximate.", "A shell's centre is the mean energy of the middle 80% of its filled states, over all its element's atoms, and its marks are the means around their 10% and 90% points. Its count includes its share of the bonds, so a formally empty shell has one too.", "Energies are from the valence-band top, and states are counted down to −12 eV, or −17 for K 3p, Pa 6d, Sb 5s and Sb 5p. A shell may have gaps between its marks, so its centre is a mean and needn't be a level. Weight in a distant band can pull a mark far out, and the centre too.", "In reality the 5f states of Pa are much changed by spin–orbit coupling and by correlation, which are left out, so their figures are only a rough guide.", "The shares of the highest filled and the lowest empty state are means over any states that are degenerate with them. Those within 0.3 eV can differ, since a flatter band nearby can outweigh that state.", "The rest of the states lies in shells that aren't named, such as most elements' outer s, or in no orbital, as between the atoms. Most metals' empty p shells aren't projected on, so their neighbours' counts and shares take in part of that weight.", "The d shell of Pa is wide enough to take in part of the neighbours' states, so its weight in the filled states can be too high.", "These states are calculated without spin–orbit coupling, which would split Sb 5p, and could mix or swap the make-up of the band edges.", "The remaining notes are on the crystal's structure and ground state.", "Few compounds of Pa have been made, so a missing competing phase is likelier than usual.", "The ground state's two gaps alone don't show whether spin–orbit coupling has inverted the bands.", "Without spin–orbit coupling, a narrow gap in r²SCAN+rVV10 of a compound of Sb, Te, Hg or Tl can be too wide as well as too narrow."], "values": {"filled_shells": {"K 3p": {"electrons_per_atom": 6.0, "centre_eV": -14.41, "lower_mark_eV": -14.5, "upper_mark_eV": -14.4}, "Pa 6d": {"electrons_per_atom": 3.0, "centre_eV": null, "lower_mark_eV": null, "upper_mark_eV": -0.5}, "Pa 5f": {"electrons_per_atom": 1.6, "centre_eV": -1.23, "lower_mark_eV": -3.7, "upper_mark_eV": -0.2}, "Pd 4d": {"electrons_per_atom": 9.2, "centre_eV": -3.23, "lower_mark_eV": -4.4, "upper_mark_eV": -1.6}, "Sb 5s": {"electrons_per_atom": 1.5, "centre_eV": -9.32, "lower_mark_eV": -9.9, "upper_mark_eV": -5.0}, "Sb 5p": {"electrons_per_atom": 3.7, "centre_eV": -2.43, "lower_mark_eV": -4.7, "upper_mark_eV": -0.4}}, "shares_within_0.3_eV_of_the_valence_band_top_percent": {"Sb 5p": 39, "Pa 5f": 25, "Pd 4d": 21, "Pa 6d": 10, "Sb 5s": 1, "the rest": 3}, "shares_within_0.3_eV_of_the_conduction_band_bottom_percent": {"Pa 5f": 63, "Pa 6d": 17, "Sb 5p": 9, "Pd 4d": 6, "the rest": 4}, "shares_of_the_highest_filled_state_percent": {"Pa 5f": 73, "Sb 5p": 15, "Pd 4d": 10, "the rest": 2}, "shares_of_the_lowest_empty_state_percent": {"Pa 5f": 88, "Pd 4d": 1, "Sb 5s": 1, "the rest": 10}}, "structure": {"cell": {"a": 4.534, "c": 8.797}, "sites": [["K", "1a", 0, 0, 0], ["Pa", "1b", 0, 0, 0.5], ["Pd", "2d", "1/3", "2/3", 0.3229], ["Sb", "2d", "1/3", "2/3", 0.7221]], "relaxed_in": "r²SCAN+rVV10", "starting_structure": "a calculated one from the Alexandria database"}, "ground_state": {"method": "r²SCAN+rVV10", "program": "our DFT code", "energy_above_hull_meV_per_atom": 14, "magnetic_order": "none"}, "notes_on_the_results": {"notes": ["Part of Pa 6d lies far down, among the s bands, which pull its lower mark down to −7.8 eV, and can pull its centre too, which comes out at −2.99 eV, so neither is given as a value.", "The highest energy at which K 3p holds most of the states is −14.34 eV, and the next band begins 3.80 eV above that."]}, "run_times": {"this_property": ["Our DFT code, r²SCAN+rVV10 single point with density of states (6 atoms, 324 k-points, 1,372-point k-mesh for the density of states): 21 s on 16 vCPUs (Intel Xeon)."]}}